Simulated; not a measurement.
{"formula": "NaLi2BO3", "space_group": "P2_1/c", "property": "refractive index and optical absorption", "method": {"name": "r²SCAN by independent particles, moved to HSE06's gap, without excitons, local fields, phonons or spin–orbit coupling", "program": "dft", "known_error": "In our tests on 54 crystals with direct gaps over 1.2 eV, it missed the refractive index measured below the gap by 3% on average, while Abbe numbers were about a quarter too high, and absorption near the edge was often only half the measured."}, "notes": ["The remaining notes are on the crystal's structure and ground state.", "The gap in r²SCAN is typically 20 to 30% too narrow, by our tests."], "values": {"refractive_index_at_long_wavelengths": 1.55, "electronic_permittivity": 2.4, "refractive_index_at_589_nm": 1.56, "refractive_index_at_589_nm_by_polarisation": {"at 52° from c": 1.54, "along b": 1.56, "at 36° from a": 1.58}, "birefringence_at_long_wavelengths": 0.035, "birefringence_at_589_nm": 0.037, "abbe_number": 66, "onset_of_direct_absorption_at_1_per_μm_eV": 6.73, "onset_above_band_gap_eV": 0.83, "onset_of_direct_absorption_at_10_per_μm_eV": 7.79, "direct_absorption_at_589_nm_per_μm": 0, "efficiency_of_an_ideal_solar_cell_0.5_μm_thick_by_direct_absorption_percent": 0.0}, "structure": {"cell": {"a": 4.898, "b": 12.005, "c": 9.538, "beta": 105.84}, "sites": [["Na", "4e", 0.028, 0.1961, 0.3222], ["Na", "4e", 0.3495, 0.6213, 0.6132], ["Li", "4e", 0.185, 0.148, 0.058], ["Li", "4e", 0.223, 0.1534, 0.6432], ["Li", "4e", 0.2414, 0.5038, 0.9803], ["Li", "4e", 0.4773, 0.6023, 0.2027], ["B", "4e", 0.0452, 0.0228, 0.7804], ["B", "4e", 0.3612, 0.7111, 0.9232], ["O", "4e", 0.1072, 0.7412, 0.9474], ["O", "4e", 0.1378, 0.5077, 0.1595], ["O", "4e", 0.1753, 0.0352, 0.1916], ["O", "4e", 0.1653, 0.1154, 0.8585], ["O", "4e", 0.4661, 0.7353, 0.3195], ["O", "4e", 0.4758, 0.1261, 0.4962]], "relaxed_in": "r²SCAN", "starting_structure": "a measured one from the Crystallography Open Database"}, "ground_state": {"method": "r²SCAN", "program": "dft", "energy_above_hull_meV_per_atom": 0, "magnetic_order": "none"}, "notes_on_the_results": {"notes": ["Every transition is moved up by 1.14 eV, which makes the least direct gap 5.93 eV, as in HSE06. The band gap in HSE06 is 5.90 eV, and without phonons nothing is absorbed between the two.", "The transition across r²SCAN's least direct gap, at Γ, is forbidden or nearly so: its Kane energy 2|p|²/m is under 0.01 eV. No transition at that point up to 3.0 eV higher has a mean Kane energy of 1 eV.", "Direct absorption that is under 1 per μm, but can still matter in a thick piece, begins at the least direct gap of 5.93 eV.", "Some polarisation reaches 1 per μm at 6.62 eV, and at 7.05 eV all of them do, a spread of 0.43 eV. The first polarisation lies at 14° from c and the last at 35° from a, 85° apart.", "Up to 13 eV, the mean ε₂, smoothed by 0.1 eV, has peaks of 2.8 at 10.1 eV and 2.9 at 11.3 eV.", "The onsets share the error of HSE06's gap. In our tests on crystals other than halides to which it gave 4 to 6 eV, HSE06 missed 14 measured band gaps by 0.4 eV on average, nearly always too narrow, and 28 edges of absorption by as much, either way."]}, "run_times": {"this_property": ["HSE06 single point with band energies (56 atoms, 12 k-points, bands at 8 k-points): 49 s on 16 vCPUs (AMD EPYC).", "r²SCAN single point with independent-particle optics (56 atoms, 36 k-points, 18-point k-mesh for the optics, 277 bands, k·p interpolation between the k-points): 56 s on 16 vCPUs (AMD EPYC).", "r²SCAN single point with independent-particle optics (56 atoms, 36 k-points, 1 k-point for the optics, 90 empty bands): 26 s on 16 vCPUs (AMD EPYC).", "Together these used 35 vCPU-minutes."]}}